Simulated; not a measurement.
{"series": "Guests making the same hops into vacancies of amorphous Ti₄₂Si₈N₅₀, in which only the guest changes", "guest": "Cu", "host": "amorphous Ti₄₂Si₈N₅₀", "what": "One Cu atom on a site of Ti, hopping into a vacancy of that site's element beside it. A real glass needn't diffuse by vacancies, which can close up, above all when it's warm.", "method": "Plane-wave PAW DFT in our DFT code, in neutral cells at the host's own lattice, with a Gaussian smearing of 0.1 eV and no vibrational terms. r²SCAN relaxed the atoms to about 0.025 eV/Å, and ran climbing-image elastic bands to 0.06, at the one k-point (¼, ¼, ¼) and without the program's default test that a top has only one unstable direction. Its energies are single points with a search for lower electronic states, on a shifted 2×2×2 mesh, with a smooth cutoff centred on 510 eV, and are extrapolated to no smearing. PBEsol and RPBE have the same structures, scaled to the host's volume in that functional, with no relaxation or search of their own, so a very low barrier can come out negative. They start from r²SCAN's state, or for a foreign guest from V to Ni afresh, with a moment on it.", "search": "The learned potential PET-MAD-S 1.6 tried 24 random vacancies, each with up to three of its nearest like atoms. 20 stayed open at both ends of a hop with a barrier, and each took its easiest such hop. r²SCAN ran 12 of them for the host's own atom, and these are among those that it confirmed. So they aren't a fair sample of all its sites, and probably favour that atom over a guest. A guest starts from that atom's band. The potential also relaxed three bowed paths for it, and r²SCAN ran the lowest that went another way, if that was about as low. Other neighbours' hops, and the vacancy's way back round the guest, weren't tried.", "definitions": "The substitution energy is that of exchanging a host atom for the guest, with both elements as reservoirs. It and the binding count from any lower state to which the host relaxed once its atom was put back (host_settled_by_eV). A vacancy's formation energy is against its own element too. The binding is positive where the guest makes the vacancy cheaper to form. The barrier is the path's top over its start. The activation over the host's own atom is the guest's barrier, less that atom's on the same hop and less the binding. An element's reference is its crystal, relaxed in each functional: face-centred cubic Cu; hexagonal close-packed Ti. A rate is (kT/h) exp(−barrier/kT), with that prefactor assumed, for a guest that is already at the start. It ignores the hop back, and so is no rate of diffusion. Neighbours lie within 0.45 Å of the sum of the two covalent radii. Charges and volumes are Bader's, and are null where the program warned of unstable basins at or beside the guest, and for Be, whose charges proved erratic. Moments are Hirshfeld's, and in a host that is otherwise no magnet a small one on the cell alone may be an artefact. atoms_near lists those within 3.6 Å of the guest, by their x, y and z from it in Å. band is at the one k-point, and gives each image's distance of the guest from its start in Å, and its energy in eV. Of the other bands, an unfinished one was usually stopped as too high, so its top is no saddle, and one to no well ends under 0.05 eV below its top. band's_warnings are the program's own codes. estimated_change_at_a_relaxed_volume_eV comes from the pressures and the bulk modulus, and isn't included in any value.", "lab_check": "This sort of host hasn't been checked. In metallic glasses, changes between guests in the main method's mean activation over the host's own atom missed those in measured activation energies of diffusion by 105% of their size.", "known_errors": "Sites differ, and one guest's barriers in one host scatter by a median 60% of their mean. A missed path leaves a barrier too high. Twice as many bowed paths from another seed moved 48 barriers by a mean of 0.000 eV (0.0% of their mean size). Going from the one k-point to the mesh moved 1309 barriers of voids and vacancies by a mean of 0.05 eV (5% of their mean size), and a 3×3×3 mesh then moved 16 voids' barriers by a mean of 0.02 eV (1% of their mean size). VASP's r²SCAN, on the same structures, differed from 23 barriers by a mean of 0.005 eV (0.5% of their mean size). The test of a top's order left 13 voids' barriers unchanged, 12 of them in metallic glasses. Three more, in trial cells of nitrides, gave no comparison, as the repeat found a lower start. No larger cell was tried.", "the_host": {"cells": "3 periodic cells with no surface, chosen from four or five for a low energy and no strong Bragg peak, though so small a cell can be partly ordered or demixed. Learned potentials quenched them from the melt (NEP89, under 1 GPa, at about 100 and 400 K/ps; PET-MAD-S 1.6 at about 200 K/ps), with springs to keep hot anions from pairing. The learned PET-MAD-S 1.6 annealed each briefly and kept whichever of 560 or more local disturbances, swaps of unlike atoms among them, lowered it, and r²SCAN relaxed it to about zero stress. Such a glass can still settle further, and a deposited film can be more porous, less pure or crystalline.", "atoms_in_a_cell": {"N": 60, "Si": 10, "Ti": 50}, "in_r²SCAN_without_spin": {"density_g_cm3": 4.37, "one_cell's_rough_bulk_modulus_GPa": 180, "states_at_the_Fermi_level_per_eV_and_atom": 0.34, "mean_Bader_charges_e": {"N": -1.82, "Si": 1.97, "Ti": 1.79}}}, "over_the_hops": {"on_Ti_sites": {"substitution_energy_eV": {"count": 4, "mean": {"r²SCAN": 2.69, "PBEsol": 2.82, "RPBE": 2.53}, "r²SCAN's_range": [2.15, 3.66], "r²SCAN's_standard_error": 0.34, "methods'_agreement_beyond_0.05_eV": {"on_each_member's_sign": {"agree": 4, "disagree": 0}, "on_each_pair's_order": {"agree": 6, "disagree": 0}}}, "binding_to_the_vacancy_eV": {"count": 3, "mean": {"r²SCAN": 0.15, "PBEsol": 0.25, "RPBE": 0.21}, "r²SCAN's_range": [-0.19, 0.52], "r²SCAN's_standard_error": 0.21, "methods'_agreement_beyond_0.05_eV": {"on_each_member's_sign": {"agree": 1, "disagree": 1, "too_close_to_tell": 1}, "on_each_pair's_order": {"agree": 2, "disagree": 1}}}, "barrier_eV": {"count": 4, "mean": {"r²SCAN": 0.43, "PBEsol": 0.44, "RPBE": 0.38}, "r²SCAN's_range": [0.3, 0.77], "r²SCAN's_standard_error": 0.11, "methods'_agreement_beyond_0.05_eV": {"on_each_member's_sign": {"agree": 4, "disagree": 0}, "on_each_pair's_order": {"agree": 5, "disagree": 0, "too_close_to_tell": 1}}}, "activation_over_the_host's_own_atom_eV": {"count": 3, "mean": {"r²SCAN": -0.78, "PBEsol": -0.84, "RPBE": -0.76}, "r²SCAN's_range": [-1.34, -0.09], "r²SCAN's_standard_error": 0.36, "methods'_agreement_beyond_0.05_eV": {"on_each_member's_sign": {"agree": 2, "disagree": 1}, "on_each_pair's_order": {"agree": 3, "disagree": 0}}}}}, "hops": [{"hop": 1, "cell": 1, "between_sites_of": "Ti", "barrier_eV": {"r²SCAN": 0.3, "PBEsol": 0.33, "RPBE": 0.18}, "end_over_start_eV": {"r²SCAN": -0.21, "PBEsol": -0.19, "RPBE": -0.26}, "substitution_energy_eV": {"r²SCAN": 2.33, "PBEsol": 2.58, "RPBE": 2.24}, "binding_to_the_vacancy_eV": {"r²SCAN": -0.19, "PBEsol": -0.04, "RPBE": -0.1}, "activation_over_the_host's_own_atom_eV": {"r²SCAN": -0.91, "PBEsol": -1.04, "RPBE": -0.96}, "barrier_of_the_host's_own_atom_eV": {"r²SCAN": 1.4, "PBEsol": 1.41, "RPBE": 1.25}, "vacancy's_formation_energy_with_no_guest_eV": {"r²SCAN": 3.11, "PBEsol": 3.57, "RPBE": 2.77}, "log10_of_the_hop's_rate_per_s": {"100 °C": {"r²SCAN": 8.9, "PBEsol": 8.4, "RPBE": 10.4, "spread": 2.0}, "400 °C": {"r²SCAN": 10.9, "PBEsol": 10.7, "RPBE": 11.8, "spread": 1.1}}, "in_r²SCAN": {"with_no_vacancy": {"distance_from_the_site_Å": 0.3, "neighbours": {"N": {"count": 4, "shortest_Å": 1.94, "mean_Å": 2.09}, "Ti": {"count": 8, "shortest_Å": 2.67, "mean_Å": 2.97}}, "charge_e": 0.64, "volume_Å³": 11.1, "moment_μB": 0.0}, "at_the_start": {"neighbours": {"N": {"count": 4, "shortest_Å": 1.96, "mean_Å": 2.08}, "Ti": {"count": 7, "shortest_Å": 2.83, "mean_Å": 2.97}}, "charge_e": 0.66, "volume_Å³": 11.4, "moment_μB": 0.0, "cell's_moment_μB": 0.3, "atoms_near": "N -1.22 -1.11 1.05; N 1.85 -0.69 0.19; N -0.91 0.45 -1.75; N 0.35 1.84 1.46; Ti 2.46 0.46 -1.32; Ti 1.47 -2.30 -0.85; Ti -2.89 -0.43 0.35; Ti -1.06 0.14 2.79; N 1.65 2.22 -1.13; Ti -1.21 -2.73 -0.13; Ti -0.02 2.06 -2.24; N 1.63 -1.02 -2.45; Ti -0.32 -0.97 -2.95; Si 1.48 2.73 0.50; Si -1.17 2.70 1.49; N -1.49 2.97 -0.15; N -2.47 1.52 1.81; Ti 3.28 -0.17 1.29"}, "at_the_top": {"neighbours": {"N": {"count": 2, "shortest_Å": 1.82, "mean_Å": 1.83}, "Ti": {"count": 4, "shortest_Å": 2.66, "mean_Å": 2.76}}, "charge_e": 0.56, "volume_Å³": 13.0, "moment_μB": 0.0, "cell's_moment_μB": 0.5, "atoms_near": "N 1.54 0.09 -0.97; N -1.82 -0.15 0.00; N -0.82 -0.58 2.36; Ti 0.91 -1.44 -2.05; Ti -1.71 1.18 1.74; Ti -1.71 -1.82 -1.15; N 1.89 0.39 2.05; N -0.16 2.83 0.43; Ti 2.82 0.79 0.21; Si 0.94 -3.10 0.34; N 0.03 -3.12 -1.22; Ti 1.96 1.37 -2.41; Ti -2.71 -1.30 1.64; Ti -3.44 0.45 -0.79; Ti 1.00 2.70 2.14"}, "moving_most_across_the_top": "the guest", "at_the_end": {"neighbours": {"N": {"count": 3, "shortest_Å": 2.01, "mean_Å": 2.07}, "Si": {"count": 1, "shortest_Å": 2.41, "mean_Å": 2.41}, "Ti": {"count": 8, "shortest_Å": 2.69, "mean_Å": 2.93}}, "charge_e": 0.37, "volume_Å³": 11.6, "moment_μB": 0.0, "cell's_moment_μB": 0.2}, "jump_Å": 2.46, "neighbours_left_behind": 6, "other_atoms_that_moved_over_1_Å": [], "band": [[0.0, 0.0], [0.4, 0.09], [0.8, 0.15], [1.0, 0.27], [1.5, 0.38], [2.0, 0.13], [2.5, -0.17]], "moved_with_spin": false, "rise_in_the_cell's_pressure_from_start_to_top_GPa": 0.73, "estimated_change_at_a_relaxed_volume_eV": {"barrier": 0.0}}}, {"hop": 2, "cell": 1, "between_sites_of": "Ti", "doubts": ["Some of these results are doubtful; see the notes after them."], "barrier_eV": {"r²SCAN": 0.36, "PBEsol": 0.48, "RPBE": 0.32}, "end_over_start_eV": {"r²SCAN": 0.39, "PBEsol": 0.53, "RPBE": 0.35}, "substitution_energy_eV": {"r²SCAN": 2.15, "PBEsol": 2.29, "RPBE": 2.14}, "binding_to_the_vacancy_eV": {"r²SCAN": 0.52, "PBEsol": 0.9, "RPBE": 0.58}, "activation_over_the_host's_own_atom_eV": {"r²SCAN": -1.34, "PBEsol": -1.58, "RPBE": -1.27}, "barrier_of_the_host's_own_atom_eV": {"r²SCAN": 1.17, "PBEsol": 1.16, "RPBE": 1.02}, "log10_of_the_hop's_rate_per_s": {"100 °C": {"r²SCAN": 8.0, "PBEsol": 6.4, "RPBE": 8.6, "spread": 2.2}, "400 °C": {"r²SCAN": 10.5, "PBEsol": 9.6, "RPBE": 10.7, "spread": 1.1}}, "in_r²SCAN": {"with_no_vacancy": {"distance_from_the_site_Å": 0.8, "neighbours": {"N": {"count": 3, "shortest_Å": 1.86, "mean_Å": 1.9}, "Ti": {"count": 8, "shortest_Å": 2.61, "mean_Å": 2.84}}, "charge_e": 0.49, "volume_Å³": 11.9, "moment_μB": 0.0, "cell's_moment_μB": 0.3}, "at_the_start": {"neighbours": {"N": {"count": 3, "shortest_Å": 1.86, "mean_Å": 1.91}, "Si": {"count": 1, "shortest_Å": 2.85, "mean_Å": 2.85}, "Ti": {"count": 6, "shortest_Å": 2.62}}, "charge_e": 0.49, "volume_Å³": 11.7, "moment_μB": 0.0, "cell's_moment_μB": 0.9, "atoms_near": "N 0.44 -1.81 -0.01; N -0.87 1.37 1.03; N 0.92 1.06 -1.37; Ti -1.13 -2.07 -1.14; Ti -0.41 2.53 -0.61; Ti -1.01 -0.18 2.45; Ti 2.08 -1.18 1.27; Si 2.62 0.70 -0.87; Ti -1.16 0.52 -2.62; N 0.60 -1.28 2.55; N 2.88 0.71 0.89; N -2.18 1.78 -1.33; Ti -2.84 1.25 0.52; N -0.40 -1.38 -2.95; N -2.95 -0.55 1.37; N -2.64 -0.81 -1.80; Ti 0.17 2.65 2.17; N 1.23 3.26 0.57"}, "at_the_top": {"neighbours": {"N": {"count": 4, "shortest_Å": 2.04, "mean_Å": 2.26}, "Si": {"count": 1, "shortest_Å": 2.24, "mean_Å": 2.24}, "Ti": {"count": 8, "shortest_Å": 2.62, "mean_Å": 2.89}}, "charge_e": 0.15, "volume_Å³": 12.1, "moment_μB": 0.0, "cell's_moment_μB": 0.8, "atoms_near": "N 0.47 -1.85 -0.71; N -1.36 -0.64 1.40; Si 0.66 2.05 0.63; N 0.68 1.02 -2.14; N -1.11 2.22 0.06; Ti 0.18 0.01 2.62; Ti -0.54 -2.44 1.07; Ti 2.18 -1.58 0.40; N -2.27 -0.23 -1.51; Ti 1.31 -1.02 -2.29; Ti -1.24 -1.99 -1.71; N 1.06 -1.84 2.12; Ti 2.46 1.25 -1.18; Ti -2.94 -0.89 0.31; N 1.02 1.92 2.36; Ti -1.09 0.39 -3.05; N 3.04 -0.65 -1.28; Ti -0.55 2.89 -1.72"}, "moving_most_across_the_top": "N, 4.9 Å from the guest", "at_the_end": {"neighbours": {"N": {"count": 3, "shortest_Å": 2.06, "mean_Å": 2.14}, "Si": {"count": 1, "shortest_Å": 2.25, "mean_Å": 2.25}, "Ti": {"count": 9, "shortest_Å": 2.63, "mean_Å": 2.94}}, "charge_e": 0.13, "volume_Å³": 12.1, "moment_μB": 0.0}, "jump_Å": 2.64, "neighbours_left_behind": 6, "other_atoms_that_moved_over_1_Å": [], "band": [[0.0, 0.0], [0.2, 0.24], [0.6, 0.16], [1.0, 0.06], [1.7, 0.1], [2.1, 0.17], [2.4, 0.22], [2.5, 0.25], [2.6, 0.34], [2.6, 0.28]], "moved_with_spin": false, "rise_in_the_cell's_pressure_from_start_to_top_GPa": 0.14, "estimated_change_at_a_relaxed_volume_eV": {"barrier": 0.01}}, "notes_on_the_results": {"doubts": ["The motion across the top is chiefly that of other atoms, so the barrier of the hopping atom's own step may differ.", "The end lies under 0.05 eV below the top, on the band or in the single points, so the guest may fall straight back.", "At the start, a host atom lies over 1 Å from its place in the hop of the host's own atom."]}}, {"hop": 3, "cell": 2, "between_sites_of": "Ti", "no_binding": "The guest's places with and without the vacancy are 1.2 Å apart, so the difference between two sites might count as binding.", "doubts": ["At the start, the guest lies over 1 Å from its place in the hop of the host's own atom."], "barrier_eV": {"r²SCAN": 0.31, "PBEsol": 0.27, "RPBE": 0.23}, "end_over_start_eV": {"r²SCAN": -0.13, "PBEsol": -0.17, "RPBE": -0.18}, "substitution_energy_eV": {"r²SCAN": 3.66, "PBEsol": 3.77, "RPBE": 3.41}, "barrier_of_the_host's_own_atom_eV": {"r²SCAN": 0.87, "PBEsol": 0.89, "RPBE": 0.82}, "vacancy's_formation_energy_with_no_guest_eV": {"r²SCAN": 3.94, "PBEsol": 4.28, "RPBE": 3.41}, "log10_of_the_hop's_rate_per_s": {"100 °C": {"r²SCAN": 8.7, "PBEsol": 9.2, "RPBE": 9.8, "spread": 1.1}, "400 °C": {"r²SCAN": 10.8, "PBEsol": 11.1, "RPBE": 11.4, "spread": 0.6}}, "in_r²SCAN": {"with_no_vacancy": {"distance_from_the_site_Å": 0.8, "neighbours": {"N": {"count": 3, "shortest_Å": 1.88, "mean_Å": 1.94}, "Ti": {"count": 8, "shortest_Å": 2.72, "mean_Å": 2.98}}, "charge_e": 0.63, "volume_Å³": 12.6, "moment_μB": 0.0, "cell's_moment_μB": 0.9}, "at_the_start": {"neighbours": {"N": {"count": 4, "shortest_Å": 1.9, "mean_Å": 2.1}, "Ti": {"count": 6, "shortest_Å": 2.77, "mean_Å": 3.0}}, "charge_e": 0.71, "volume_Å³": 12.9, "moment_μB": 0.0, "atoms_near": "N 0.58 0.45 1.75; N 0.61 -0.56 -1.84; N -1.93 0.37 -0.64; N -0.74 -2.26 0.42; Ti -1.05 -0.12 -2.56; Ti -2.41 -1.40 -0.37; Ti 0.15 -2.56 -1.34; Ti 2.23 1.12 1.56; N 3.13 0.27 -0.07; Ti 2.50 -0.90 -1.83; N -0.91 2.64 1.68; Ti -0.68 1.23 3.04; N 1.91 2.75 0.34; N -1.70 -1.97 -2.26; Si -1.53 -2.33 2.03; Ti 2.66 1.87 -1.21; N 2.11 -2.64 -0.86"}, "at_the_top": {"neighbours": {"N": {"count": 2, "shortest_Å": 1.82, "mean_Å": 1.86}, "Si": {"count": 1, "shortest_Å": 2.81, "mean_Å": 2.81}, "Ti": {"count": 4, "shortest_Å": 2.86, "mean_Å": 3.01}}, "charge_e": 0.7, "volume_Å³": 13.8, "moment_μB": 0.0, "atoms_near": "N 0.54 1.24 1.22; N -0.88 -1.66 -0.25; N 0.45 -0.04 -2.53; N -2.14 0.95 -1.36; Si -1.72 -1.71 1.40; Ti -2.54 -0.80 -1.04; Ti 0.06 -2.00 -2.13; Ti 2.18 1.87 0.96; N 2.31 -1.72 1.08; N 2.94 0.93 -0.71; N 1.98 -2.01 -1.49; Ti -0.85 1.93 2.45; Ti 2.34 -0.22 -2.47; Ti -1.21 0.50 -3.19; N -3.20 -1.01 0.87; N -1.43 -1.20 3.01"}, "moving_most_across_the_top": "the guest", "at_the_end": {"neighbours": {"N": {"count": 3, "shortest_Å": 1.87, "mean_Å": 1.95}, "Si": {"count": 1, "shortest_Å": 2.8, "mean_Å": 2.8}, "Ti": {"count": 4, "shortest_Å": 2.8, "mean_Å": 3.04}}, "charge_e": 0.71, "volume_Å³": 12.4, "moment_μB": 0.0}, "jump_Å": 2.09, "neighbours_left_behind": 6, "other_atoms_that_moved_over_1_Å": [], "band": [[0.0, 0.0], [0.2, 0.03], [0.5, 0.11], [0.6, 0.2], [0.9, 0.29], [1.3, 0.23], [1.6, 0.09], [1.9, -0.1], [2.1, -0.15]], "other_bands'_tops_eV": ["0.29"], "moved_with_spin": false, "rise_in_the_cell's_pressure_from_start_to_top_GPa": 0.28, "estimated_change_at_a_relaxed_volume_eV": {"barrier": 0.0}}}, {"hop": 4, "cell": 3, "between_sites_of": "Ti", "doubts": ["Some of these results are doubtful; see the notes after them."], "barrier_eV": {"r²SCAN": 0.77, "PBEsol": 0.69, "RPBE": 0.77}, "end_over_start_eV": {"r²SCAN": 0.33, "PBEsol": 0.21, "RPBE": 0.35}, "substitution_energy_eV": {"r²SCAN": 2.62, "PBEsol": 2.66, "RPBE": 2.31}, "binding_to_the_vacancy_eV": {"r²SCAN": 0.12, "PBEsol": -0.1, "RPBE": 0.14}, "activation_over_the_host's_own_atom_eV": {"r²SCAN": -0.09, "PBEsol": 0.1, "RPBE": -0.04}, "barrier_of_the_host's_own_atom_eV": {"r²SCAN": 0.74, "PBEsol": 0.69, "RPBE": 0.67}, "vacancy's_formation_energy_with_no_guest_eV": {"r²SCAN": 3.92, "PBEsol": 4.15, "RPBE": 3.42}, "log10_of_the_hop's_rate_per_s": {"100 °C": {"r²SCAN": 2.5, "PBEsol": 3.5, "RPBE": 2.4, "spread": 1.1}, "400 °C": {"r²SCAN": 7.4, "PBEsol": 8.0, "RPBE": 7.4, "spread": 0.6}}, "host_settled_by_eV": {"r²SCAN": 0.02}, "in_r²SCAN": {"with_no_vacancy": {"distance_from_the_site_Å": 0.8, "neighbours": {"N": {"count": 2, "shortest_Å": 2.03, "mean_Å": 2.09}, "Si": {"count": 2, "shortest_Å": 2.34, "mean_Å": 2.47}, "Ti": {"count": 4, "shortest_Å": 2.9, "mean_Å": 3.19}}, "charge_e": 0.29, "volume_Å³": 14.3, "moment_μB": 0.0}, "at_the_start": {"neighbours": {"N": {"count": 2, "shortest_Å": 1.91, "mean_Å": 1.97}, "Si": {"count": 2, "shortest_Å": 2.23, "mean_Å": 2.46}, "Ti": {"count": 4, "shortest_Å": 2.73, "mean_Å": 3.06}}, "charge_e": 0.28, "volume_Å³": 14.8, "moment_μB": 0.0, "atoms_near": "N 0.40 -1.86 -0.12; N -1.93 -0.63 -0.02; Si -0.44 2.03 -0.79; Si 0.46 0.19 -2.66; Ti -1.03 -1.94 -1.61; Ti 2.09 -1.70 -1.22; N 1.61 1.68 1.94; N -1.31 -0.15 -2.72; N 3.04 -0.52 0.06; Ti -2.93 0.26 -1.37; Si -2.59 -1.59 1.19; Ti 2.76 0.96 -1.53; N -2.19 2.15 -1.24; N -0.43 3.28 0.58; Ti -0.25 2.21 2.56; Ti 1.62 3.01 0.50; Si 0.55 -3.54 0.05"}, "at_the_top": {"neighbours": {"N": {"count": 2, "shortest_Å": 1.82, "mean_Å": 1.84}, "Ti": {"count": 3, "shortest_Å": 2.95, "mean_Å": 3.02}}, "charge_e": 0.67, "volume_Å³": 16.8, "moment_μB": 0.0, "cell's_moment_μB": 0.1, "atoms_near": "N 0.55 -1.23 -1.22; N -0.49 1.28 1.25; N -2.66 -0.43 0.51; N 1.40 2.40 -0.40; Ti 2.47 -1.35 -0.90; Ti -0.47 2.98 0.27; Ti -2.46 1.30 1.28; Si -2.77 -0.88 -1.13; N -2.05 -0.01 -2.39; Si 0.37 -2.68 -2.06; Ti 0.33 1.87 2.89; N -0.83 -1.94 2.77"}, "moving_most_across_the_top": "Si, 4.3 Å from the guest", "at_the_end": {"neighbours": {"N": {"count": 4, "shortest_Å": 1.93, "mean_Å": 2.11}, "Ti": {"count": 3, "shortest_Å": 2.96, "mean_Å": 3.06}}, "charge_e": 0.77, "volume_Å³": 14.1, "moment_μB": 0.0}, "jump_Å": 3.32, "neighbours_left_behind": 7, "other_atoms_that_moved_over_1_Å": ["N 1.5"], "band": [[0.0, 0.0], [0.2, 0.16], [0.8, 0.52], [1.6, 0.79], [2.2, 0.76], [2.4, 0.8], [2.5, 0.23], [2.6, 0.36], [3.3, 0.33]], "band's_warnings": ["neb_end_point"], "other_bands'_tops_eV": ["0.80"], "moved_with_spin": false, "rise_in_the_cell's_pressure_from_start_to_top_GPa": -0.39, "estimated_change_at_a_relaxed_volume_eV": {"barrier": 0.03}}, "notes_on_the_results": {"doubts": ["The motion across the top is chiefly that of other atoms, so the barrier of the hopping atom's own step may differ.", "For the host's own atom: The motion across the top is chiefly that of other atoms, so the barrier of the hopping atom's own step may differ.", "At the start, a host atom lies over 1 Å from its place in the hop of the host's own atom.", "At the end, a host atom lies over 1 Å from its place in the hop of the host's own atom."]}}], "run_times": ["r²SCAN relaxations and elastic bands in our DFT code, for a hop into a vacancy, 8 runs (119 atoms): 31 to 57 s each on one H200.", "searches for lower electronic states, and single points in r²SCAN, PBEsol and RPBE, in our DFT code, 15 runs (119 to 120 atoms): 37 to 153 s each on one H200.", "a search for paths on the learned potential PET-MAD-S 1.6, 4 runs (119 atoms): 526 to 674 s each on 4 vCPUs (AMD EPYC).", "r²SCAN relaxations in our DFT code, of a guest on the host's site, 4 runs (120 atoms): 149 to 216 s each on 8 vCPUs (AMD EPYC).", "r²SCAN relaxation of an element's crystal in our DFT code, 2 runs (1 to 2 atoms): 9 to 12 s each on 8 vCPUs (AMD EPYC).", "PBEsol relaxation of an element's crystal in our DFT code, 2 runs (1 to 2 atoms): 7 to 8 s each on 8 vCPUs (AMD EPYC).", "RPBE relaxation of an element's crystal in our DFT code, 2 runs (1 to 2 atoms): 8 s each on 8 vCPUs (AMD EPYC).", "searches for lower electronic states, and single points in r²SCAN, PBEsol and RPBE, in our DFT code (120 atoms): 41 s on one H100."]}